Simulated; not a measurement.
{"formula": "ScPd2Pt", "space_group": "P4/mmm", "property": "relaxed structure and formation energy", "method": {"name": "r²SCAN", "program": "our DFT code", "known_error": "On alloys and other crystals with few anions or none in our tests, it missed measured formation enthalpies by 0.05 eV per atom and volumes by 1.5% on average. Its competing phases and elements may have used any of our builds. Put on one zero, their energies agreed within 0.13 meV per atom in nine of ten, but about one magnetic run in fifty ended in another state."}, "notes": ["A learned potential took the relaxation's first steps, and DFT finished it. No distortion of lower symmetry was looked for, except any that an order of spins or orbitals brings, so the crystal may be unstable against one.", "The values with spin–orbit coupling rest on a further run, with no atom moved. All the others leave it out. In our tests on six compounds, our DFT code and VASP differed by 0.01 eV per atom on average in the coupling's effect on the formation energy.", "The hull is built from a list of measured and predicted phases of these elements, in the same method. Most of those were relaxed by a learned potential and then loosely by DFT, which in a few left the potential's cell as it was.", "In our tests the cohesive energies of 22 transition metals missed by 0.4 eV per atom on average, and a compound carries its elements' errors in proportion.", "The states at the Fermi level are averaged over about 0.1 eV.", "The formation energy is relative to hcp Sc (ferromagnetic in r²SCAN, unlike the real metal; the moments lower that metal by about 40 meV per Sc atom), fcc Pd (ferromagnetic in r²SCAN, unlike the real metal; the moments lower that metal by about 10 meV per Pd atom) and fcc Pt.", "Our list of phases has no other structure of this formula, so none was compared."], "values": {"formation_energy_eV_per_atom": -0.959, "energy_above_hull_meV_per_atom": 0, "cohesive_energy_eV_per_atom": 5.44, "band_gap_eV": 0.0, "states_at_fermi_level_per_eV_per_atom": 0.6, "unenhanced_sommerfeld_coefficient_mJ_per_K2_per_mol_of_atoms": 1.42, "density_g_per_cm3": 11.97, "volume_Å3_per_atom": 15.7, "magnetic_order": "none", "formation_energy_with_spin_orbit_eV_per_atom": -0.944, "band_gap_with_spin_orbit_eV": 0.0, "states_at_fermi_level_with_spin_orbit_per_eV_per_atom": 0.62, "dimensions_of_bonding": 3, "is_polar": false, "nearest_neighbours_Å": {"Pd–Pt": 2.81, "Sc–Pd": 2.81}, "neighbours": {"Sc": "8 Pd at 2.81 Å and 4 Pt at 2.82 Å [cuboctahedron]", "Pd": "4 Sc at 2.81 Å, 4 Pt at 2.81 Å and 4 Pd at 2.82 Å [cuboctahedron]", "Pt": "8 Pd at 2.81 Å and 4 Sc at 2.82 Å [cuboctahedron]"}, "shortest_distances_of_other_pairs_Å": {"Sc–Sc": 3.96, "Pt–Pt": 3.96}, "lowest_mixture_of_other_formulas": [{"formula": "Sc2Pd3Pt3", "space_group": "Pmmm", "share_of_atoms": 0.5, "formation_energy_eV_per_atom": -0.998, "structure_is_from": "Alexandria"}, {"formula": "Sc2Pd5Pt", "space_group": "Pbam", "share_of_atoms": 0.5, "formation_energy_eV_per_atom": -0.911, "structure_is_from": "Alexandria"}], "energy_above_that_mixture_meV_per_atom": -4}, "structure": {"cell": {"a": 3.981, "c": 3.963}, "sites": [["Sc", "1a", 0, 0, 0], ["Pd", "2e", 0, 0.5, 0.5], ["Pt", "1c", 0.5, 0.5, 0]], "relaxed_in": "r²SCAN", "before_relaxation": {"source": "a guess, made by putting other elements into another crystal's structure, and relaxing or resizing it with learned potentials", "space_group": "P4/mmm", "cell": {"a": 3.961, "c": 4.005}, "sites": [["Sc", "1a", 0, 0, 0], ["Pd", "2e", 0, 0.5, 0.5], ["Pt", "1c", 0.5, 0.5, 0]]}}, "notes_on_the_results": {"notes": ["The relaxed crystal is itself among the listed phases, one built by analogy with a form of CePd₂Pt.", "No lower state came from starting with parallel or opposed spins."]}, "run_times": {"relaxation_and_ground_state": ["The learned potential PET-MAD, first guess at the structure, which DFT may not use (4 atoms): 11 s on 4 vCPUs (AMD EPYC).", "Our DFT code, r²SCAN single point, 13 runs: from 3 s (4 atoms, 500 k-points, light settings) to 16 s (8 atoms, 250 k-points, spin-polarised, light settings) on 4 vCPUs (AMD EPYC), summing to 1.9 min.", "Our DFT code, r²SCAN relaxation (4 atoms, 588 k-points, 5 steps): 10 s on 4 vCPUs (AMD EPYC).", "Our DFT code, r²SCAN relaxation (4 atoms, 3,380 k-points, 5 steps): 15 s on 16 vCPUs (AMD EPYC).", "Our DFT code, r²SCAN single point with band energies (4 atoms, 686 k-points, bands at 307 k-points): 15 s on 4 vCPUs (AMD EPYC).", "Our DFT code, r²SCAN single point with density of states (4 atoms, 2,000 k-points): 18 s on 4 vCPUs (AMD EPYC).", "Our DFT code, r²SCAN+SOC single point with density of states (4 atoms, 2,000 k-points): 17 s on 16 vCPUs (AMD EPYC).", "Together these used 20 vCPU-minutes."]}}